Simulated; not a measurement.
{"material": "Fm-3m ZrN(100) on Fm-3m LuS(100)", "family": "joints between two conductors", "design": {"substrate": "LuS", "film": "ZrN", "fit": 1}, "method": "One abrupt interface between two stoichiometric slabs in vacuum, at 0 K, with the film strained to the substrate. Indices are on the axes of each space group's standard setting. Each crystal was relaxed beforehand in r²SCAN+rVV10 in VASP. The learned potential PET-MAD ranked its faces and endings, and with D3 chose the arrangement, and but for magnetic metals and some other magnets set the film's thinning and inner displacements and each slab's far face, which DFT holds as they are. r²SCAN+rVV10 in our DFT code (PAW, 480 eV, dipole correction) relaxed up to 6 Å on each side of the interface, and the same atoms of each slab alone, for up to three pairs of endings. The values are those of the pair with the highest work of separation less the cost of its two cuts, which is the potential's less what the bare slabs gain in DFT.", "check_against_measurements": {"summary": "The works were compared with published values for 30 pairs. The 6 pairs of solid elements, whose values rest on estimated surface energies, were 0.27 J/m² off (root mean square), but the 24 of a metal on a carbide, nitride or boride, mostly measured as liquid drops and then raised by 28% (the median by which the solid metals' calculated surface energies exceed their liquids' measured surface tensions), were 1.3 J/m² too high on average, and their differences hardly beat predicting none (1.15 against 1.26 J/m²). The work functions of 41 faces, nearly all of elements, were 0.31 eV off, and 0.11 eV too low on average. Works between other compounds, and the distance, are unchecked. About a fifth of the library was added after this comparison: most of its magnets, ordered alloys and semimetals, every crystal of over 24 atoms, and those with Pr, Nd or a noble gas.", "properties": {"work of separation": {"bar": "missed, with an error in a change of 1.18 J/m², against a bar of 0.45 and 1.44 for predicting no change", "least_change_taken_as_resolved": "1.45 J/m²"}, "contact potential": {"bar": "missed, with an error in a change of 0.41 eV, against a bar of 0.30 and 0.82 for predicting no change", "least_change_taken_as_resolved": "0.45 eV"}}}, "known_limit": "Where our DFT code holds a lanthanide's 4f shell in the core, it uses pslibrary's PAW files with an added f projector. That projector was set by agreement with VASP, so a repeat in VASP isn't wholly independent.", "warnings": ["The 4f electrons of Lu are held in the core, as for a trivalent atom, by pslibrary's PAW files with an added f projector that was set by agreement with VASP.", "Nothing tests how far the two crystals would react in time, or whether this interface could be grown. Other faces, endings or oxygen contents can give very different values."], "substrate": {"formula": "LuS", "space_group": "Fm-3m", "lattice_lengths_A": [5.339, 5.339, 5.339], "face": "(100)", "cells_in_the_ending": 1, "outer_planes_before_relaxing": "LuS, LuS at 2.7 Å", "on_the_relaxed_bare_face": "each element's outermost atom lies at a depth of 0.0 Å for S and 0.4 Å for Lu", "bare_work_function_eV": 2.42}, "film": {"formula": "ZrN", "space_group": "Fm-3m", "lattice_lengths_A": [4.58, 4.58, 4.58], "face": "(100)", "cells_in_the_ending": 1, "outer_planes_before_relaxing": "ZrN, ZrN at 2.3 Å", "on_the_relaxed_bare_face": "each element's outermost atom lies at a depth of 0.0 Å for N and 0.1 Å for Zr", "note": "The lattice lengths are the unstrained crystal's, and the bare levels the strained film's.", "bare_work_function_eV": 2.22}, "fit": "5 cells of ZrN(100) on 4 of LuS(100), with [031] along [011], in 57.0 Å² and 100 atoms; the film is strained by +4.3% and +4.3% in the plane and −1.4% along its normal", "values": {"work_of_separation_J_per_m2": 1.1, "shortest_distance_across_A": 2.32, "contact_potential_eV": -0.2}, "standard_errors": {}, "definitions": {"work_of_separation_J_per_m2": "The energy to part the interface into two relaxed slabs, with the film still strained.", "shortest_distance_across_A": "The shortest distance between an atom of the substrate and one of the film.", "contact_potential_eV": "The film's work function less the substrate's, on the bare faces that join."}, "search": ["the learned potential PET-MAD, with D3's dispersion, relaxed 32 placings, and has a work of separation of 1.12 J/m² for this one", "LuS ends, before relaxing and in one cell of its face, in LuS, LuS at 2.7 Å", "ZrN ends, before relaxing and in one cell of its face, in ZrN, ZrN at 2.3 Å"], "other_endings": [], "bonding": "shortest distance across 2.32 Å (N–Lu, the film's atom first); contacts within 1.17 times their covalent radii and 0.7 Å of both atoms' shortest: N–Lu 1.8 per nm² at 2.32 Å, Zr–S 7.0 per nm² at 3.03–3.04 Å, Zr–Lu 8.8 per nm² at 3.34–3.52 Å", "structure": {"cell_A": [[7.551, 0.0, 0.0], [0.0, 7.551, 0.0], [0.0, 0.0, 38.4]], "symbols": "Lu S Lu S Lu S Lu S Lu S Lu S Lu S Lu S Lu S Lu S Lu S Lu S Lu S Lu S Lu S Lu S Lu S Lu S Lu S Lu S Zr N Zr N Zr N Zr N Zr N Zr N Zr N Zr N Zr N Zr N Zr N Zr N Zr N Zr N Zr N Zr N Zr N Zr N Zr N Zr N Zr N Zr N Zr N Zr N Zr N Zr N Zr N Zr N Zr N Zr N", "substrate_atoms": 40, "positions_from_the_learned_potential_A": [[0.0, 7.55, 6.98], [1.89, 1.89, 6.66], [1.89, 1.89, 9.48], [7.55, 0.0, 9.54], [0.0, 0.0, 12.18], [1.89, 1.89, 12.18], [1.89, 1.88, 14.87], [7.55, 0.0, 14.77], [7.54, 0.0, 17.31], [1.91, 1.86, 17.57], [0.0, 3.77, 6.98], [1.89, 5.66, 6.66], [1.89, 5.66, 9.48], [7.55, 3.78, 9.54], [0.0, 3.78, 12.18], [1.89, 5.66, 12.18], [1.87, 5.66, 14.87], [7.55, 3.78, 14.84], [7.54, 3.78, 17.48], [1.85, 5.64, 17.57], [3.78, 7.55, 6.98], [5.67, 1.89, 6.66], [5.66, 1.89, 9.48], [3.78, 0.0, 9.54], [3.78, 0.0, 12.18], [5.66, 1.89, 12.18], [5.67, 1.89, 14.87], [3.77, 0.0, 14.84], [3.77, 0.0, 17.48], [5.68, 1.92, 17.57], [3.78, 3.77, 6.98], [5.67, 5.66, 6.66], [5.66, 5.66, 9.48], [3.78, 3.78, 9.54], [3.78, 3.78, 12.18], [5.66, 5.66, 12.18], [5.66, 5.67, 14.87], [3.77, 3.78, 14.93], [3.77, 3.77, 17.91], [5.63, 5.69, 17.57], [6.8, 5.28, 31.58], [1.51, 4.52, 31.74], [7.55, 7.54, 29.43], [6.8, 5.28, 29.47], [6.8, 5.28, 27.18], [4.53, 6.03, 27.18], [7.55, 7.54, 24.92], [6.8, 5.28, 24.92], [6.79, 5.21, 22.67], [7.55, 7.54, 22.69], [7.55, 7.54, 20.64], [6.86, 5.34, 20.44], [0.75, 2.26, 31.58], [3.02, 1.5, 31.74], [1.51, 4.52, 29.43], [0.75, 2.26, 29.47], [0.75, 2.26, 27.18], [6.04, 3.01, 27.18], [1.51, 4.52, 24.92], [0.75, 2.26, 24.92], [0.76, 2.33, 22.67], [1.52, 4.54, 22.62], [1.5, 4.72, 20.43], [0.69, 2.2, 20.45], [3.77, 3.77, 31.58], [6.04, 3.01, 31.74], [4.53, 6.03, 29.43], [3.77, 3.77, 29.47], [3.78, 3.77, 27.18], [1.51, 4.52, 27.18], [4.53, 6.03, 24.92], [3.78, 3.77, 24.92], [3.77, 3.76, 22.58], [4.55, 6.02, 22.62], [4.73, 6.04, 20.42], [3.78, 3.77, 20.23], [5.28, 0.75, 31.58], [0.0, 7.54, 31.74], [6.04, 3.01, 29.43], [5.29, 0.75, 29.47], [5.29, 0.75, 27.18], [3.02, 1.5, 27.18], [6.04, 3.01, 24.92], [5.29, 0.75, 24.92], [5.22, 0.75, 22.67], [6.03, 2.99, 22.62], [6.04, 2.81, 20.42], [5.34, 0.69, 20.44], [2.26, 6.79, 31.58], [4.53, 6.03, 31.74], [3.02, 1.5, 29.43], [2.26, 6.79, 29.47], [2.26, 6.79, 27.18], [7.55, 7.54, 27.18], [3.02, 1.5, 24.92], [2.26, 6.79, 24.92], [2.33, 6.78, 22.67], [3.0, 1.51, 22.62], [2.82, 1.5, 20.43], [2.2, 6.85, 20.45]], "relaxed_positions_A": [[0.0, 7.55, 6.98], [1.89, 1.89, 6.66], [1.89, 1.89, 9.48], [7.55, 0.0, 9.54], [0.0, 0.0, 12.18], [1.89, 1.89, 12.18], [1.87, 1.86, 14.85], [7.55, 0.0, 14.74], [7.55, 0.0, 17.23], [1.9, 1.87, 17.57], [0.0, 3.77, 6.98], [1.89, 5.66, 6.66], [1.89, 5.66, 9.48], [7.55, 3.78, 9.54], [0.0, 3.78, 12.18], [1.89, 5.66, 12.18], [1.86, 5.68, 14.85], [7.55, 3.78, 14.8], [7.55, 3.78, 17.36], [1.86, 5.65, 17.57], [3.78, 7.55, 6.98], [5.67, 1.89, 6.66], [5.66, 1.89, 9.48], [3.78, 0.0, 9.54], [3.78, 0.0, 12.18], [5.66, 1.89, 12.18], [5.69, 1.87, 14.85], [3.77, 0.0, 14.8], [3.77, 0.0, 17.36], [5.68, 1.91, 17.57], [3.78, 3.77, 6.98], [5.67, 5.66, 6.66], [5.66, 5.66, 9.48], [3.78, 3.78, 9.54], [3.78, 3.78, 12.18], [5.66, 5.66, 12.18], [5.68, 5.69, 14.85], [3.77, 3.78, 14.93], [3.77, 3.77, 17.86], [5.64, 5.69, 17.57], [6.79, 5.28, 31.56], [1.51, 4.52, 31.72], [7.55, 7.54, 29.41], [6.79, 5.28, 29.45], [6.79, 5.28, 27.16], [4.53, 6.03, 27.16], [7.55, 7.54, 24.9], [6.79, 5.28, 24.9], [6.79, 5.23, 22.67], [7.55, 7.54, 22.66], [7.55, 7.54, 20.57], [6.84, 5.31, 20.44], [0.75, 2.26, 31.56], [3.02, 1.5, 31.72], [1.51, 4.52, 29.41], [0.75, 2.26, 29.45], [0.75, 2.26, 27.16], [6.04, 3.01, 27.16], [1.51, 4.52, 24.9], [0.75, 2.26, 24.9], [0.75, 2.31, 22.67], [1.51, 4.53, 22.6], [1.48, 4.67, 20.43], [0.71, 2.22, 20.44], [3.77, 3.77, 31.56], [6.04, 3.01, 31.72], [4.53, 6.03, 29.41], [3.77, 3.77, 29.45], [3.77, 3.77, 27.16], [1.51, 4.52, 27.16], [4.53, 6.03, 24.9], [3.77, 3.77, 24.9], [3.77, 3.77, 22.6], [4.54, 6.03, 22.6], [4.68, 6.06, 20.42], [3.77, 3.77, 20.19], [5.28, 0.75, 31.56], [-0.0, 7.54, 31.72], [6.04, 3.01, 29.41], [5.28, 0.74, 29.45], [5.28, 0.75, 27.16], [3.02, 1.5, 27.16], [6.04, 3.01, 24.9], [5.28, 0.75, 24.9], [5.24, 0.75, 22.67], [6.04, 3.0, 22.6], [6.07, 2.86, 20.42], [5.32, 0.7, 20.44], [2.26, 6.79, 31.56], [4.53, 6.03, 31.72], [3.02, 1.5, 29.41], [2.26, 6.79, 29.45], [2.26, 6.79, 27.16], [7.55, 7.54, 27.16], [3.02, 1.5, 24.9], [2.26, 6.79, 24.9], [2.31, 6.79, 22.67], [3.01, 1.5, 22.6], [2.87, 1.47, 20.42], [2.23, 6.84, 20.44]], "largest_force_eV_per_A": 0.031}, "run_times": ["structure search with the learned potential PET-MAD and D3 (100 atoms): 73 s on 16 vCPUs (Intel Xeon).", "r²SCAN+rVV10 relaxation of a slab in our DFT code, 2 runs (40 to 100 atoms): 70 to 373 s each on 16 vCPUs (Intel Xeon).", "r²SCAN+rVV10 single point of a slab in our DFT code, 2 runs (40 to 100 atoms): 128 to 403 s each on 16 vCPUs (Intel Xeon).", "r²SCAN+rVV10 relaxation of a slab in our DFT code (60 atoms): 45 s on 16 vCPUs (Intel Xeon).", "r²SCAN+rVV10 single point of a slab in our DFT code (60 atoms): 24 s on 16 vCPUs (Intel Xeon)."]}